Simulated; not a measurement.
{"film": "amorphous WO₃", "gas": "H₂S", "bond": "W–O", "reaction": "W–O + H₂S → W–SH + H–O", "method": "Plane-wave PAW DFT in VASP 6.6.1, at Γ, in fixed periodic cells with one molecule and no spin. The learned potential PET-MAD, with D3(BJ), proposed paths from each bond's roomiest sides, chose the bonds that DFT repeats, and chose the optimiser's steps. r²SCAN+rVV10 converged every minimum and saddle on its own forces at 400 eV, and relaxed down both sides of each saddle. Vibrations, and the energies that an outcome or a doubt quotes, are also at those settings. The other energies are single points at those structures, at 600 eV and with harder PAW datasets for most non-metals, in r²SCAN+rVV10, r²SCAN, rev-vdW-DF2 and PBE0-D3(BJ), of which the last three may prefer other structures. The top and the products were also tried as a triplet and with opposed spins, in r²SCAN+rVV10.", "cells": "The film is modelled by 6 periodic cells, with no surface, which were chosen from 7 for a low energy and a wide gap. First the learned potential PET-MAD-S 1.6 quenched them from the melt at a median of about 70 K/ps, with springs to keep hot anions from pairing. r²SCAN, in an earlier build of our DFT code, then aged each by keeping whichever of over 100 local disturbances lowered it, and r²SCAN+rVV10 relaxed it to zero stress. The cells that are wide enough to use are open ones, with large voids and many terminal O. This record uses 3 of them, with their atoms relaxed again in VASP.", "atoms_in_a_cell": {"O": 81, "W": 27}, "check_against_measurements": "These reactions missed our check against the literature, which is thin, and covers only H₂O and H₂ at Si–O, Ge–O, Si–Si and Si–N. With zero-point energies, r²SCAN+rVV10's lowest energies of reaction were 0.5 to 1.6 eV under four measured enthalpies, in silica, a sodium silicate and amorphous silicon, with one sign right. That mean error of 1.1 eV, or 530% of their size, misses both our first mark of 35% and the looser 0.3 eV that replaced it. Looking afterwards, we found each measured value between our lowest and typical ones, so these quickly made cells' most strained bonds are probably weaker than those that such measurements see. Only two of three measured orders were right, as H₂ came out harder to free from silicon than from its nitride. Two barriers met their mark of 25% on average, which says little: H₂'s release from silicon was 36% too high, and SiO₂'s typical barrier for H₂O matched a value that a model only extrapolates from the growth of cracks.", "known_errors": "In 14 such reactions of small molecules, all four functionals put the top too low against CCSD(T), by 0.16 to 0.23 eV on average (12 to 18%). So their agreement doesn't bound the error, and a rate may be 10³ to 10⁴ times too high at 25 °C, though tunnelling would raise the true one. Their energies of reaction were 0.03 to 0.05 eV off (4 to 8%). At 26 bonds in films, none of them a sulphide or selenide, our second DFT code agreed in r²SCAN+rVV10 to about 0.01 eV (1 to 2%). So did a 2×2×2 mesh, but for In₂O₃ and silicon's Si–Si, where it was 0.05 to 0.08 eV higher (3 to 13%). The search can miss the molecule's lowest pose near a bond, which leaves a barrier too low. The rest is by the learned potential. In a cell twice as wide, tops moved by 0.05 eV on average (3%) and products by 0.08 eV (13%), mostly down. The choice of random bonds leaves a typical value unsure by about 0.2 eV (11% of a top, and 27% of an energy of reaction), and a lowest value depends on these cells' few most strained bonds. The search is less sure in a film with a metal. In three of six such cases, twice the effort found a top or products 0.3 to 0.4 eV lower (about half the lowest values' mean size). It moved medians by up to 0.4 eV (45% of their mean size) for H₂O, and by up to 1.9 eV (160%) for HBr in Al₂O₃, so a large molecule's typical values in a dense film mean little.", "definitions": "The molecule H–Y splits across one of the film's bonds M–X, to give M–Y and X–H. Here M is W, X is O, and Y is the molecule's S. At a metal, Y usually ends among several cations, of which M is only one and needn't be the nearest, so a film's different bonds can give much the same products. Energies over the free gas include the strain of making room in a cell of fixed volume, which a surface would spare, and which can outweigh the bonds' own energies in a dense film or for a large molecule. The molecule reacts alone, inside the film. A second molecule, a surface, a charge or a radical can lower the barrier greatly. Other reactions, as where H goes to an atom that isn't bonded to M, weren't searched, and may be easier or end lower. These products too may lie lower once they have moved further apart. The top is the path's highest saddle, and the barrier counts from the lowest minimum found before it, which is usually the intact molecule near the bond or bound to M. Its way through the film to that minimum isn't included, and may be the slower step. The potential also proposed other forms of the molecule and of the products near the path's two ends, and the ways between those and the path weren't followed. The energy of reaction is that of the products' lowest form found. Where the film relaxed lower once the gas was taken away, energies count from that. Rates are for one bond, by harmonic transition-state theory, with no tunnelling or back reaction. Only the molecule, M, X and X's own H vibrate, none more softly than 60 cm⁻¹. A prefactor goes with the barrier as given, and so holds the zero-point term. The rate at 1 bar is the rate once there times the chance that a molecule is there, in equilibrium with an ideal gas, and free energies have each gas at 1 bar. The film needn't last at these temperatures.", "search": "The cells have 427 such bonds. The potential searched 24 at random, and 24 more whose tops or products were their cell's lowest in a quicker look at the rest. At the random ones it found a saddle at 18, products that didn't last at 2, the molecule splitting at another bond first at 2, other bonds reacting too or instead at 1 and no path at 1. Those counts aren't DFT's. At each bond with a barrier the potential then tried eight more poses of the intact molecule, and any in which the film had moved far or settled was passed over. DFT relaxed the lowest if it looked likely to add at least 0.08 eV and a tenth to the barrier, beyond any lasting change of the film at the path's start. ", "summary_eV": {"the lowest top over the free gas": {"r²SCAN+rVV10": -0.28, "r²SCAN": -0.03, "rev-vdW-DF2": -0.21, "PBE0-D3(BJ)": -0.17, "note": "M and X stay bonded."}, "the barrier at the bond with the lowest top": {"r²SCAN+rVV10": 0.53, "r²SCAN": 0.54, "rev-vdW-DF2": 0.52, "PBE0-D3(BJ)": 0.59, "note": "M and X stay bonded."}, "the lowest energy of reaction": {"r²SCAN+rVV10": -1.06, "r²SCAN": -0.78, "rev-vdW-DF2": -0.93, "PBE0-D3(BJ)": -1.14, "note": "M and X stay bonded."}, "a typical top over the free gas": {"r²SCAN+rVV10": 0.57, "r²SCAN": 0.86, "rev-vdW-DF2": 0.64, "PBE0-D3(BJ)": 0.59, "note": "It's over 3 bonds. M and X stay bonded at 3 of them. A doubt at one of them: The path's stretches weren't all joined by saddles' own descents, so it may have a further hump."}, "a typical barrier": {"note": "None is given at a metal, where it would mostly measure dragging a bound molecule from another cation to a crowded bond."}, "a typical energy of reaction": {"r²SCAN+rVV10": -0.09, "r²SCAN": 0.2, "rev-vdW-DF2": 0.0, "PBE0-D3(BJ)": -0.02, "note": "It's over 3 bonds. M and X stay bonded at 3 of them."}}, "methods_agree_on": {"the sign of the lowest energy of reaction": true, "the sign of a typical energy of reaction": false, "the order of the bonds' tops": false, "the order of their energies of reaction": true}, "bonds": [{"cell": 1, "atoms_M_and_X": [89, 8], "chosen_for": "low products", "outcome": "The path has one saddle. M and X stay bonded in the products.", "over_the_free_gas_and_the_bare_film_eV": {"before the top": {"r²SCAN+rVV10": -0.29, "r²SCAN": -0.12, "rev-vdW-DF2": -0.3, "PBE0-D3(BJ)": -0.29}, "top": {"r²SCAN+rVV10": 0.44, "r²SCAN": 0.61, "rev-vdW-DF2": 0.4, "PBE0-D3(BJ)": 0.49}, "products": {"r²SCAN+rVV10": -0.96, "r²SCAN": -0.74, "rev-vdW-DF2": -0.89, "PBE0-D3(BJ)": -0.96}}, "barrier_eV": {"r²SCAN+rVV10": 0.73, "r²SCAN": 0.74, "rev-vdW-DF2": 0.7, "PBE0-D3(BJ)": 0.78}, "r²SCAN+rVV10": {"zero-point_energies_to_add_eV": {"before the top": 0.09, "top": -0.01, "products": 0.09}, "top's_imaginary_wavenumber_with_the_rest_of_the_film_held_per_cm": 1187, "bare_film": {"M's_neighbours_Å": "O 1.70, O 1.81, O 1.82, O 1.84", "X's_neighbours_Å": "W 1.70", "distances_Å": {"M–X": 1.7}, "Bader_charges": {"M": 2.89, "X": -0.8}, "gap_at_Γ_eV": {"r²SCAN+rVV10": 2.77, "PBE0-D3(BJ)": 4.51}}, "before the top": {"distances_Å": {"M–X": 1.71, "M–Y": 2.66, "Y–H": 1.35, "X–H": 2.67}, "Bader_charges": {"M": 2.87, "X": -0.81, "Y": 0.11, "H": 0.05}, "Y's_neighbours_Å": "H 1.35, H 1.35, W 2.66", "other_bonds_changed": {"made": {"O–W(M)": 1}}, "gap_at_Γ_eV": {"r²SCAN+rVV10": 2.76, "PBE0-D3(BJ)": 4.49}}, "top": {"distances_Å": {"M–X": 1.79, "M–Y": 2.63, "Y–H": 1.61, "X–H": 1.27}, "Bader_charges": {"M": 2.88, "X": -0.93, "Y": -0.29, "H": 0.44}, "gap_at_Γ_eV": {"r²SCAN+rVV10": 1.95, "PBE0-D3(BJ)": 3.52}}, "products": {"distances_Å": {"M–X": 1.78, "M–Y": 2.33, "Y–H": 3.43, "X–H": 1.07}, "Bader_charges": {"M": 2.82, "X": -1.05, "Y": -0.25, "H": 0.7}, "Y's_neighbours_Å": "H 1.34, W 2.33", "gap_at_Γ_eV": {"r²SCAN+rVV10": 2.24, "PBE0-D3(BJ)": 3.76}}, "atoms_about_M_at_the_top_Å": "W(M) 0.00 0.00 0.00; O(X) -0.15 1.58 0.82; O -1.03 0.16 -1.45; O -0.92 -1.11 1.10; O 1.17 -1.37 -0.73; H(H) 0.98 2.01 0.43; O 1.49 -0.65 1.85; S(Y) 2.13 1.45 -0.53; H 2.84 0.92 0.47; O -2.15 2.78 2.37", "rates": {"25 °C": {"log10_prefactor_per_s": 13.8, "log10_rate_once_there_per_s": 1.5, "log10_rate_at_1_bar_per_s": -2.2, "its_range_over_the_methods": [-5.1, -1.5], "free_energy_of_reaction_eV": -0.41}, "400 °C": {"log10_prefactor_per_s": 12.9, "log10_rate_once_there_per_s": 7.5, "log10_rate_at_1_bar_per_s": 1.9, "its_range_over_the_methods": [0.6, 2.2], "free_energy_of_reaction_eV": 0.21}, "900 °C": {"log10_prefactor_per_s": 12.7, "log10_rate_once_there_per_s": 9.6, "log10_rate_at_1_bar_per_s": 3.6, "its_range_over_the_methods": [2.9, 3.8], "free_energy_of_reaction_eV": 0.99}}}}, {"cell": 1, "atoms_M_and_X": [91, 67], "chosen_for": "being typical", "outcome": "The path has one saddle. The barrier counts from another minimum of the molecule's, which lies 0.00 eV under the path's start. The products' lowest form is 0.09 eV under the path's own end. M and X stay bonded in the products.", "over_the_free_gas_and_the_bare_film_eV": {"before the top": {"r²SCAN+rVV10": -0.5, "r²SCAN": -0.25, "rev-vdW-DF2": -0.46, "PBE0-D3(BJ)": -0.55}, "top": {"r²SCAN+rVV10": 0.64, "r²SCAN": 0.97, "rev-vdW-DF2": 0.65, "PBE0-D3(BJ)": 0.71}, "products": {"r²SCAN+rVV10": 0.05, "r²SCAN": 0.39, "rev-vdW-DF2": 0.09, "PBE0-D3(BJ)": 0.1}}, "barrier_eV": {"r²SCAN+rVV10": 1.15, "r²SCAN": 1.22, "rev-vdW-DF2": 1.11, "PBE0-D3(BJ)": 1.26}, "r²SCAN+rVV10": {"zero-point_energies_to_add_eV": {"before the top": 0.04, "top": 0.0, "products": 0.16}, "top's_imaginary_wavenumber_with_the_rest_of_the_film_held_per_cm": 921, "bare_film": {"M's_neighbours_Å": "O 1.75, O 1.89, O 1.90, O 1.93, O 1.96, O 2.12", "X's_neighbours_Å": "W 1.92, W 1.93", "angles_at_X_from_M_degrees": [109], "distances_Å": {"M–X": 1.93}, "Bader_charges": {"M": 3.07, "X": -1.04}, "gap_at_Γ_eV": {"r²SCAN+rVV10": 2.77, "PBE0-D3(BJ)": 4.51}}, "before the top": {"distances_Å": {"M–X": 1.93, "M–Y": 4.58, "Y–H": 1.34, "X–H": 2.99}, "Bader_charges": {"M": 3.07, "X": -1.04, "Y": 0.06, "H": 0.0}, "Y's_neighbours_Å": "H 1.34, H 1.34", "gap_at_Γ_eV": {"r²SCAN+rVV10": 0.87, "PBE0-D3(BJ)": 2.35}}, "top": {"distances_Å": {"M–X": 2.07, "M–Y": 2.69, "Y–H": 1.6, "X–H": 1.21}, "Bader_charges": {"M": 2.97, "X": -1.12, "Y": -0.24, "H": 0.48}, "gap_at_Γ_eV": {"r²SCAN+rVV10": 2.1, "PBE0-D3(BJ)": 3.65}}, "products": {"distances_Å": {"M–X": 2.13, "M–Y": 2.4, "Y–H": 2.58, "X–H": 0.99}, "Bader_charges": {"M": 2.9, "X": -1.23, "Y": -0.17, "H": 0.7}, "Y's_neighbours_Å": "H 1.35, W 2.40", "gap_at_Γ_eV": {"r²SCAN+rVV10": 1.78, "PBE0-D3(BJ)": 3.25}}, "atoms_about_M_at_the_top_Å": "W(M) 0.00 0.00 0.00; O -1.50 -0.29 0.87; O -0.09 -1.64 -0.98; O -1.00 0.64 -1.58; O -0.16 1.94 0.43; O(X) 0.67 -1.37 1.40; O 1.54 0.36 -1.37; H(H) 1.68 -0.75 1.68; S(Y) 2.30 0.66 1.23; H 1.75 1.29 2.29; W -0.89 -2.04 2.34; O -1.26 -3.03 0.79; O -0.85 -0.37 3.42; O 3.45 -2.66 1.44; O -0.14 -3.12 3.41; O 2.83 -1.30 3.90", "rates": {"25 °C": {"log10_prefactor_per_s": 11.8, "log10_rate_once_there_per_s": -7.6, "log10_rate_at_1_bar_per_s": -7.6, "its_range_over_the_methods": [-11.7, -7.1], "free_energy_of_reaction_eV": 0.69}, "400 °C": {"log10_prefactor_per_s": 11.2, "log10_rate_once_there_per_s": 2.6, "log10_rate_at_1_bar_per_s": -0.1, "its_range_over_the_methods": [-2.5, -0.1], "free_energy_of_reaction_eV": 1.33}, "900 °C": {"log10_prefactor_per_s": 11.0, "log10_rate_once_there_per_s": 6.1, "log10_rate_at_1_bar_per_s": 2.3, "its_range_over_the_methods": [0.9, 2.3], "free_energy_of_reaction_eV": 2.13}}}, "doubts": ["Some of these results are doubtful; see the notes after them."], "notes_on_the_results": {"doubts": ["The path's stretches weren't all joined by saddles' own descents, so it may have a further hump."]}}, {"cell": 2, "atoms_M_and_X": [83, 53], "chosen_for": "a low top", "outcome": "The path has one saddle. M and X stay bonded in the products.", "over_the_free_gas_and_the_bare_film_eV": {"before the top": {"r²SCAN+rVV10": -0.93, "r²SCAN": -0.66, "rev-vdW-DF2": -0.86, "PBE0-D3(BJ)": -0.91}, "top": {"r²SCAN+rVV10": -0.22, "r²SCAN": 0.04, "rev-vdW-DF2": -0.19, "PBE0-D3(BJ)": -0.22}, "products": {"r²SCAN+rVV10": -0.76, "r²SCAN": -0.5, "rev-vdW-DF2": -0.69, "PBE0-D3(BJ)": -0.79}}, "barrier_eV": {"r²SCAN+rVV10": 0.71, "r²SCAN": 0.71, "rev-vdW-DF2": 0.67, "PBE0-D3(BJ)": 0.69}, "r²SCAN+rVV10": {"zero-point_energies_to_add_eV": {"before the top": 0.1, "top": -0.01, "products": 0.14}, "top's_imaginary_wavenumber_with_the_rest_of_the_film_held_per_cm": 962, "film_relaxed_lower_by_eV": 0.08, "bare_film": {"M's_neighbours_Å": "O 1.74, O 1.82, O 1.88, O 1.89, O 1.94", "X's_neighbours_Å": "W 1.89, W 1.94", "angles_at_X_from_M_degrees": [105], "distances_Å": {"M–X": 1.94}, "Bader_charges": {"M": 3.02, "X": -1.04}, "gap_at_Γ_eV": {"r²SCAN+rVV10": 2.66, "PBE0-D3(BJ)": 4.4}}, "before the top": {"distances_Å": {"M–X": 1.97, "M–Y": 2.7, "Y–H": 1.35, "X–H": 2.79}, "Bader_charges": {"M": 2.99, "X": -1.06, "Y": 0.02, "H": 0.04}, "Y's_neighbours_Å": "H 1.35, H 1.36, W 2.70", "other_bonds_changed": {"made": {"O–W": 2}}, "gap_at_Γ_eV": {"r²SCAN+rVV10": 2.38, "PBE0-D3(BJ)": 3.93}}, "top": {"distances_Å": {"M–X": 2.15, "M–Y": 2.55, "Y–H": 1.6, "X–H": 1.23}, "Bader_charges": {"M": 2.93, "X": -1.14, "Y": -0.3, "H": 0.46}, "other_bonds_changed": {"made": {"O–W": 2}}, "gap_at_Γ_eV": {"r²SCAN+rVV10": 2.28, "PBE0-D3(BJ)": 3.82}}, "products": {"distances_Å": {"M–X": 2.15, "M–Y": 2.34, "Y–H": 2.73, "X–H": 0.97}, "Bader_charges": {"M": 2.88, "X": -1.23, "Y": -0.34, "H": 0.65}, "Y's_neighbours_Å": "H 1.37, W 2.34", "other_bonds_changed": {"made": {"O–W": 2}}, "gap_at_Γ_eV": {"r²SCAN+rVV10": 1.65, "PBE0-D3(BJ)": 3.12}}, "atoms_about_M_at_the_top_Å": "W(M) 0.00 0.00 0.00; O -0.51 -0.96 1.42; O -1.30 -0.62 -1.12; O -0.93 1.60 0.04; O 1.48 0.93 0.74; O(X) 1.17 -1.80 -0.03; H(H) 1.63 -1.43 -1.11; S(Y) 1.46 -0.17 -2.08; H 0.54 -0.83 -2.84; W 0.43 -2.85 1.36; O -1.14 -3.14 -0.46; O 1.45 -2.46 2.65; O 3.00 2.22 -2.61; O 1.13 -4.53 0.96", "rates": {"25 °C": {"log10_prefactor_per_s": 14.4, "log10_rate_once_there_per_s": 2.3, "log10_rate_at_1_bar_per_s": 2.3, "its_range_over_the_methods": [2.3, 3.0], "free_energy_of_reaction_eV": -0.15}, "400 °C": {"log10_prefactor_per_s": 13.5, "log10_rate_once_there_per_s": 8.2, "log10_rate_at_1_bar_per_s": 6.4, "its_range_over_the_methods": [4.4, 6.4], "free_energy_of_reaction_eV": 0.45}, "900 °C": {"log10_prefactor_per_s": 13.3, "log10_rate_once_there_per_s": 10.2, "log10_rate_at_1_bar_per_s": 5.9, "its_range_over_the_methods": [4.8, 6.0], "free_energy_of_reaction_eV": 1.21}}}}, {"cell": 2, "atoms_M_and_X": [89, 29], "chosen_for": "being typical", "outcome": "The path has one saddle. The barrier counts from another minimum of the molecule's, which lies 0.12 eV under the path's start. With the rest of the film held, the reacting atoms have no unstable vibration at the top, so their softest stands in for it, and any rate is rougher. M and X stay bonded in the products.", "over_the_free_gas_and_the_bare_film_eV": {"before the top": {"r²SCAN+rVV10": -0.75, "r²SCAN": -0.51, "rev-vdW-DF2": -0.69, "PBE0-D3(BJ)": -0.69}, "top": {"r²SCAN+rVV10": 0.38, "r²SCAN": 0.66, "rev-vdW-DF2": 0.52, "PBE0-D3(BJ)": 0.36}, "products": {"r²SCAN+rVV10": -0.51, "r²SCAN": -0.26, "rev-vdW-DF2": -0.41, "PBE0-D3(BJ)": -0.33}}, "barrier_eV": {"r²SCAN+rVV10": 1.14, "r²SCAN": 1.17, "rev-vdW-DF2": 1.21, "PBE0-D3(BJ)": 1.05}, "r²SCAN+rVV10": {"zero-point_energies_to_add_eV": {"before the top": 0.08, "top": 0.05, "products": 0.15}, "bare_film": {"M's_neighbours_Å": "O 1.70, O 1.72, O 1.97, O 2.02, O 2.05", "X's_neighbours_Å": "W 1.81, W 2.02", "angles_at_X_from_M_degrees": [170], "distances_Å": {"M–X": 2.02}, "Bader_charges": {"M": 2.9, "X": -1.07}, "gap_at_Γ_eV": {"r²SCAN+rVV10": 2.59, "PBE0-D3(BJ)": 4.34}}, "before the top": {"distances_Å": {"M–X": 2.12, "M–Y": 2.92, "Y–H": 1.35, "X–H": 3.32}, "Bader_charges": {"M": 2.88, "X": -1.02, "Y": 0.06, "H": 0.05}, "Y's_neighbours_Å": "H 1.34, H 1.35, W 2.92", "other_bonds_changed": {"made": {"O–W": 1}}, "gap_at_Γ_eV": {"r²SCAN+rVV10": 2.16, "PBE0-D3(BJ)": 3.74}}, "top": {"distances_Å": {"M–X": 2.42, "M–Y": 2.58, "Y–H": 1.87, "X–H": 1.07}, "Bader_charges": {"M": 2.8, "X": -1.14, "Y": -0.43, "H": 0.59}, "gap_at_Γ_eV": {"r²SCAN+rVV10": 1.45, "PBE0-D3(BJ)": 2.95}}, "products": {"distances_Å": {"M–X": 2.24, "M–Y": 2.33, "Y–H": 3.1, "X–H": 0.97}, "Bader_charges": {"M": 2.81, "X": -1.19, "Y": -0.28, "H": 0.65}, "Y's_neighbours_Å": "H 1.35, W 2.33", "other_bonds_changed": {"made": {"O–W": 1}}, "gap_at_Γ_eV": {"r²SCAN+rVV10": 2.48, "PBE0-D3(BJ)": 3.96}}, "atoms_about_M_at_the_top_Å": "W(M) 0.00 0.00 0.00; O 0.23 -0.02 1.70; O 1.57 -0.14 -0.68; O -0.59 -1.83 -0.37; O 0.03 2.01 -0.36; O(X) -0.66 0.20 -2.32; H(H) -1.62 0.35 -1.89; S(Y) -2.49 0.65 -0.26; H -2.99 -0.58 -0.07; W 0.16 -0.20 -3.93; O 1.84 -0.88 -3.52; O -0.58 -2.07 -3.63; O 0.99 1.45 -4.21; O -1.51 0.58 -4.77", "rates": {"25 °C": {"log10_prefactor_per_s": 12.1, "log10_rate_once_there_per_s": -7.1, "log10_rate_at_1_bar_per_s": -7.1, "its_range_over_the_methods": [-8.3, -5.7], "free_energy_of_reaction_eV": 0.1}, "400 °C": {"log10_prefactor_per_s": 11.8, "log10_rate_once_there_per_s": 3.3, "log10_rate_at_1_bar_per_s": 1.2, "its_range_over_the_methods": [-0.8, 1.4], "free_energy_of_reaction_eV": 0.7}, "900 °C": {"log10_prefactor_per_s": 11.7, "log10_rate_once_there_per_s": 6.8, "log10_rate_at_1_bar_per_s": 2.8, "its_range_over_the_methods": [1.6, 2.9], "free_energy_of_reaction_eV": 1.44}}}}, {"cell": 2, "atoms_M_and_X": [92, 23], "chosen_for": "being typical", "outcome": "The path has one saddle. The barrier counts from another minimum of the molecule's, which lies 0.22 eV under the path's start. That minimum was found close by in another search, which may not be among these runs. The molecule rests on another atom than M, and the barrier includes its move from there, where it may split more easily. M and X stay bonded in the products.", "over_the_free_gas_and_the_bare_film_eV": {"before the top": {"r²SCAN+rVV10": -0.75, "r²SCAN": -0.51, "rev-vdW-DF2": -0.69, "PBE0-D3(BJ)": -0.69}, "top": {"r²SCAN+rVV10": 0.69, "r²SCAN": 0.95, "rev-vdW-DF2": 0.74, "PBE0-D3(BJ)": 0.71}, "products": {"r²SCAN+rVV10": 0.18, "r²SCAN": 0.48, "rev-vdW-DF2": 0.31, "PBE0-D3(BJ)": 0.18}}, "barrier_eV": {"r²SCAN+rVV10": 1.44, "r²SCAN": 1.46, "rev-vdW-DF2": 1.43, "PBE0-D3(BJ)": 1.4}, "r²SCAN+rVV10": {"zero-point_energies_to_add_eV": {"before the top": 0.07, "top": 0.0, "products": 0.15}, "top's_imaginary_wavenumber_with_the_rest_of_the_film_held_per_cm": 826, "bare_film": {"M's_neighbours_Å": "O 1.71, O 1.80, O 1.81, O 1.86", "X's_neighbours_Å": "W 1.81, W 2.07", "angles_at_X_from_M_degrees": [124], "distances_Å": {"M–X": 1.81}, "Bader_charges": {"M": 2.9, "X": -1.08}, "gap_at_Γ_eV": {"r²SCAN+rVV10": 2.59, "PBE0-D3(BJ)": 4.34}}, "before the top": {"distances_Å": {"M–X": 1.86, "M–Y": 4.83, "Y–H": 1.35, "X–H": 4.88}, "Bader_charges": {"M": 2.94, "X": -1.08, "Y": 0.06, "H": 0.05}, "Y's_neighbours_Å": "H 1.34, H 1.35, W 2.92", "other_bonds_changed": {"made": {"O–W(M)": 1}}, "gap_at_Γ_eV": {"r²SCAN+rVV10": 2.16, "PBE0-D3(BJ)": 3.74}}, "top": {"distances_Å": {"M–X": 1.99, "M–Y": 2.59, "Y–H": 1.64, "X–H": 1.19}, "Bader_charges": {"M": 2.82, "X": -1.17, "Y": -0.4, "H": 0.46}, "gap_at_Γ_eV": {"r²SCAN+rVV10": 1.93, "PBE0-D3(BJ)": 3.45}}, "products": {"distances_Å": {"M–X": 2.08, "M–Y": 2.39, "Y–H": 3.32, "X–H": 0.98}, "Bader_charges": {"M": 2.78, "X": -1.26, "Y": -0.33, "H": 0.68}, "Y's_neighbours_Å": "H 1.35, W 2.39", "gap_at_Γ_eV": {"r²SCAN+rVV10": 1.57, "PBE0-D3(BJ)": 3.06}}, "atoms_about_M_at_the_top_Å": "W(M) 0.00 0.00 0.00; O -1.29 -0.92 -0.61; O 1.38 -0.15 -1.19; O 0.58 -0.80 1.56; O(X) -0.21 1.88 -0.60; H(H) -1.00 2.06 0.26; S(Y) -1.35 1.39 1.72; H -2.54 0.78 1.49; O 2.29 2.15 0.19; W 1.20 3.35 -0.64; O 0.61 3.52 -2.37; O 0.31 4.25 0.60", "rates": {"25 °C": {"log10_prefactor_per_s": 13.0, "log10_rate_once_there_per_s": -11.4, "log10_rate_at_1_bar_per_s": -11.4, "its_range_over_the_methods": [-11.9, -10.7], "free_energy_of_reaction_eV": 0.79}, "400 °C": {"log10_prefactor_per_s": 12.3, "log10_rate_once_there_per_s": 1.4, "log10_rate_at_1_bar_per_s": -0.5, "its_range_over_the_methods": [-2.5, -0.5], "free_energy_of_reaction_eV": 1.39}, "900 °C": {"log10_prefactor_per_s": 12.0, "log10_rate_once_there_per_s": 5.8, "log10_rate_at_1_bar_per_s": 1.9, "its_range_over_the_methods": [0.8, 1.9], "free_energy_of_reaction_eV": 2.14}}}}, {"cell": 2, "atoms_M_and_X": [95, 1], "chosen_for": "a low top", "no_result": "r²SCAN+rVV10 gave no result here. The search hadn't ended after 51 DFT calculations."}, {"cell": 3, "atoms_M_and_X": [83, 47], "chosen_for": "a low top", "outcome": "The path has one saddle. The barrier counts from another minimum of the molecule's, which lies 0.06 eV under the path's start. The molecule rests on another atom than M, and the barrier includes its move from there, where it may split more easily. M and X stay bonded in the products.", "over_the_free_gas_and_the_bare_film_eV": {"before the top": {"r²SCAN+rVV10": -0.81, "r²SCAN": -0.57, "rev-vdW-DF2": -0.73, "PBE0-D3(BJ)": -0.77}, "top": {"r²SCAN+rVV10": -0.28, "r²SCAN": -0.03, "rev-vdW-DF2": -0.21, "PBE0-D3(BJ)": -0.17}, "products": {"r²SCAN+rVV10": -1.06, "r²SCAN": -0.78, "rev-vdW-DF2": -0.93, "PBE0-D3(BJ)": -1.14}}, "barrier_eV": {"r²SCAN+rVV10": 0.53, "r²SCAN": 0.54, "rev-vdW-DF2": 0.52, "PBE0-D3(BJ)": 0.59}, "r²SCAN+rVV10": {"zero-point_energies_to_add_eV": {"before the top": 0.1, "top": 0.01, "products": 0.14}, "top's_imaginary_wavenumber_with_the_rest_of_the_film_held_per_cm": 819, "bare_film": {"M's_neighbours_Å": "O 1.70, O 1.78, O 1.82, O 1.84", "X's_neighbours_Å": "W 1.70", "distances_Å": {"M–X": 1.7}, "Bader_charges": {"M": 2.91, "X": -0.82}, "gap_at_Γ_eV": {"r²SCAN+rVV10": 2.69, "PBE0-D3(BJ)": 4.42}}, "before the top": {"distances_Å": {"M–X": 1.7, "M–Y": 3.5, "Y–H": 1.35, "X–H": 4.11}, "Bader_charges": {"M": 2.91, "X": -0.83, "Y": 0.12, "H": 0.02}, "Y's_neighbours_Å": "H 1.34, H 1.35, W 2.74", "other_bonds_changed": {"made": {"W–S(Y)": 1}}, "gap_at_Γ_eV": {"r²SCAN+rVV10": 2.67, "PBE0-D3(BJ)": 4.4}}, "top": {"distances_Å": {"M–X": 1.78, "M–Y": 3.53, "Y–H": 1.65, "X–H": 1.24}, "Bader_charges": {"M": 2.94, "X": -0.97, "Y": -0.29, "H": 0.46}, "other_bonds_changed": {"made": {"W–S(Y)": 1}}, "gap_at_Γ_eV": {"r²SCAN+rVV10": 2.06, "PBE0-D3(BJ)": 3.53}}, "products": {"distances_Å": {"M–X": 1.84, "M–Y": 2.71, "Y–H": 4.12, "X–H": 0.98}, "Bader_charges": {"M": 2.95, "X": -1.1, "Y": -0.36, "H": 0.68}, "Y's_neighbours_Å": "H 1.35, W 2.60, W 2.71", "other_bonds_changed": {"made": {"W–S(Y)": 1}}, "gap_at_Γ_eV": {"r²SCAN+rVV10": 2.07, "PBE0-D3(BJ)": 3.53}}, "atoms_about_M_at_the_top_Å": "W(M) 0.00 0.00 0.00; O -0.86 0.98 -1.19; O 1.32 -0.81 -0.86; O(X) -0.92 -1.26 0.86; O 0.66 1.09 1.28; H(H) -0.02 -1.76 1.54; S(Y) 1.30 -2.21 2.43; H 1.03 -1.35 3.42; O 2.90 0.29 2.50; O 1.78 -4.12 0.42; W 3.82 -1.36 2.22", "rates": {"25 °C": {"log10_prefactor_per_s": 13.9, "log10_rate_once_there_per_s": 4.9, "log10_rate_at_1_bar_per_s": 4.9, "its_range_over_the_methods": [3.9, 5.1], "free_energy_of_reaction_eV": -0.43}, "400 °C": {"log10_prefactor_per_s": 13.0, "log10_rate_once_there_per_s": 9.0, "log10_rate_at_1_bar_per_s": 6.5, "its_range_over_the_methods": [4.6, 6.5], "free_energy_of_reaction_eV": 0.21}, "900 °C": {"log10_prefactor_per_s": 12.8, "log10_rate_once_there_per_s": 10.5, "log10_rate_at_1_bar_per_s": 5.9, "its_range_over_the_methods": [4.8, 5.9], "free_energy_of_reaction_eV": 1.01}}}}], "run_times": ["r²SCAN+rVV10 relaxation of the film alone, in VASP, 3 runs (108 atoms): 935 to 4,191 s each on 16 vCPUs (AMD EPYC, Intel Xeon).", "a search for the reaction's paths with the learned potential PET-MAD and D3(BJ), 3 runs (111 atoms): 3,738 to 6,766 s each on 8 vCPUs (AMD EPYC, Intel Xeon).", "r²SCAN+rVV10 search for the saddle and its two sides, in VASP, with the learned potential PET-MAD choosing the steps, 7 runs (111 atoms): 7,556 to 29,313 s each on 16 vCPUs (AMD EPYC, Intel Xeon).", "r²SCAN+rVV10 relaxation of the products, in VASP, with the learned potential PET-MAD choosing the steps, 7 runs (111 atoms): 594 to 13,808 s each on 16 vCPUs (AMD EPYC, Intel Xeon).", "r²SCAN+rVV10 relaxation of the film once the gas is taken out, in VASP, with the learned potential PET-MAD choosing the steps, 6 runs (108 atoms): 654 to 3,896 s each on 16 vCPUs (AMD EPYC).", "a search for the molecule's other poses with the learned potential PET-MAD and D3(BJ), 6 runs (111 atoms): 110 to 173 s each on 4 vCPUs (AMD EPYC, Intel Xeon).", "single points in r²SCAN+rVV10, then rev-vdW-DF2, then r²SCAN, then PBE0-D3(BJ), in VASP, 22 runs (3 to 111 atoms): 213 to 9,468 s each on 16 vCPUs (AMD EPYC, Intel Xeon).", "r²SCAN+rVV10 vibrations of the reacting atoms, by finite differences, in VASP, 24 runs (108 to 111 atoms): 1,677 to 6,237 s each on 16 vCPUs (AMD EPYC, Intel Xeon).", "r²SCAN+rVV10 single points with no spin, opposed spins and as a triplet, in VASP, 12 runs (111 atoms): 1,766 to 9,834 s each on 16 vCPUs (AMD EPYC, Intel Xeon).", "r²SCAN+rVV10 relaxation of the intact molecule, in VASP, with the learned potential PET-MAD choosing the steps (111 atoms): 1,070 s on 16 vCPUs (AMD EPYC).", "r²SCAN+rVV10 relaxation and vibrations of the free gas, in VASP (3 atoms): 383 s on 16 vCPUs (AMD EPYC)."]}